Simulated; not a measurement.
{"material": "AlN with Zn on 4.17% of the cation sites and Si on 4.17% of the cation sites, stress-free", "series": ["AlN with 2 X on cation sites and 2 Si on cation sites, in a cell of 48 formula units, stress-free: the element X changes", "AlN with 2 Zn on cation sites and 2 X on cation sites, in a cell of 48 formula units, stress-free: the element X changes", "Wurtzites with 2 Zn on cation sites and 2 Si on cation sites, in a cell of 48 formula units, stress-free: the host changes", "AlN with n Zn on cation sites and n Si on cation sites, in a cell of 48 formula units, stress-free: the number n changes"], "method": "Plane-wave PAW DFT in our DFT code, with static nuclei, in a neutral periodic cell of 48 formula units, Al44Zn2Si2N48. Structures were searched with the learned potential PET-MAD, which also proposed the steps, and relaxed on r²SCAN+rVV10's forces at the k-point (¼, ¼, ¼). Values in r²SCAN, PBEsol and LDA are each relaxed again in that functional, on its own lattice, and HSE06's are single points on the r²SCAN+rVV10 structures. Energies, gaps and charges are taken on four k-points that include Γ, after a search for lower electronic states, which also tries spin in the main method, and in the others if the gap is narrow. A gap is between the last filled and the first empty level there, a defect's included. The smooth cutoff is centred at 570 eV, or 510 eV in HSE06. The cell's size and c/a are free, and it keeps its hexagonal shape. The cations are in one fixed quasi-random arrangement. Coordinations are Hoppe's effective ones, with their weighted bond lengths. The dopants' and vacancies' sites aren't searched again in the reversed state, so it can differ in energy. Uniform reversal is a climbing elastic band on which the columns of atoms along c are held in step. The atoms are otherwise free. A barrier is its top over the starting state. That top wasn't tested for a second unstable direction, so a lower way may lie beside it. The polarisation is half the charge that a reversal moves along c, by Berry phases. Those phases, and the images' and the reversed state's energies, are at (¼, ¼, ¼). The steepest slope is the field along c at which the band's own path would run downhill throughout. Nothing is relaxed in a field, so it only estimates the intrinsic coercive field. Real films switch by nuclei and moving walls, at lower fields. The free path holds no atoms, and its barrier depends on the cell's size. It was searched with PET-MAD, on which its way between the saddles rests. The other methods have only the saddle that is highest in the main one.", "known_errors": ["The checks against measurements give mean differences, for r²SCAN+rVV10 unless another method is named. Our marks were set beforehand. A value's is in brackets, and changes between compositions or stresses have to be within 50% of their size, with 80% going the right way.", "The polarisation, against the remanent one of AlScN, AlBN, AlYN, AlGdN, GaScN and ZnMgO films: 7% off on 15 values (mark 10%); the changes are 37% off; 6 of 6 go the right way. This met our marks.", "The steepest slope of a uniform reversal's energy against its polarisation, in stress-free cells, against alloy films' coercive fields: 4.0 times as large on 9 values (mark 50%). This missed our marks. In clamped AlScN it's 6 times. Films switch by nuclei and moving walls.", "That slope's relative changes, against those of coercive fields: the changes are 39% off; 12 of 14 go the right way. This met our marks.", "Barriers have no measured values. Other dopants weren't checked, nor the effects of vacancies.", "VASP's r²SCAN+rVV10 differs by 1% on 6 barriers (of 228 meV per formula unit on average).", "In undoped crystals, on 24 barriers (of 409 meV per formula unit on average), the differences from the RPA are 3% for r²SCAN+rVV10, 4% for r²SCAN, 8% for PBEsol, 4% for LDA and 2% for HSE06.", "The free path is searched twice, the second time harder, and the lower sound one is kept. ", "Our DFT code warns that the Berry phases' mesh is coarse, but 2×2×4 k-points changed 7 polarisations by 0.2% at most.", "Another quasi-random arrangement of the dopants changed 12 uniform barriers by 4% on average, and 19 meV per formula unit at most."], "starting_state": {"r²SCAN+rVV10": {"a_A": 3.101, "c_A": 4.98, "c_over_a": 1.606, "mean_u": 0.381, "least_and_most_buckling_of_a_column_A": [0.51, 0.67], "volume_per_cation_site_A3": 20.74, "by_element": {"Al": {"coordination": 4.0, "bond_A": 1.887, "bader_charge_e": 2.5}, "Zn": {"coordination": 4.0, "bond_A": 2.016, "bader_charge_e": 1.1}, "Si": {"coordination": 4.0, "bond_A": 1.774, "bader_charge_e": 3.15}, "N": {"coordination": 3.9, "bond_A": 1.884, "bader_charge_e": -2.47}}}, "gap_eV": {"r²SCAN+rVV10": 4.36, "HSE06": 5.18}}, "uniform_reversal": {"by the layered hexagonal structure": {"motion": "Each buckled layer flattens, and buckles the other way.", "barrier_meV_per_formula_unit": {"r²SCAN+rVV10": 252.5, "r²SCAN": 261.7, "PBEsol": 218.2, "LDA": 218.0, "HSE06": 249.7}, "polarisation_uC_per_cm2": {"r²SCAN+rVV10": 135.9, "r²SCAN": 135.6, "PBEsol": 134.8, "LDA": 137.1}, "steepest_slope_as_a_field_there_and_back_MV_per_cm": {"r²SCAN+rVV10": [33.8, 34.1], "r²SCAN": [34.7, 34.8], "PBEsol": [29.5, 29.8], "LDA": [30.1, 30.4]}, "reversed_state's_energy_meV_per_formula_unit": {"r²SCAN+rVV10": 0.8, "r²SCAN": 0.8, "PBEsol": 0.7, "LDA": 0.7}, "r²SCAN+rVV10": {"anions'_mean_travel_against_the_cations_A": 1.185, "effective_charge_of_an_anion_over_that_travel_e": -2.97, "images": {"charge_switched_uC_per_cm2": [0.0, 8.4, 21.5, 41.3, 69.8, 107.0, 137.8, 165.6, 202.8, 231.3, 250.8, 263.4, 271.8], "energy_meV_per_formula_unit": [0.0, 19.6, 75.7, 154.9, 226.5, 252.4, 249.5, 252.8, 226.5, 153.6, 74.9, 20.4, 0.8], "largest_force_left_eV_per_A": 0.08}}, "top": {"r²SCAN+rVV10": {"a_A": 3.267, "c_A": 4.233, "c_over_a": 1.296, "mean_u": 0.5243, "least_and_most_buckling_of_a_column_A": [-0.12, -0.09], "volume_per_cation_site_A3": 19.56, "by_element": {"Al": {"coordination": 4.4, "bond_A": 1.929, "bader_charge_e": 2.53}, "Zn": {"coordination": 4.4, "bond_A": 2.031, "bader_charge_e": 1.15}, "Si": {"coordination": 4.2, "bond_A": 1.824, "bader_charge_e": 3.15}, "N": {"coordination": 4.4, "bond_A": 1.927, "bader_charge_e": -2.5}}}, "gap_eV": {"r²SCAN+rVV10": 3.75, "HSE06": 4.49}}}}, "lowest_free_path_found": {"search": "PET-MAD relaxed 10 paths, towards 1 reversed state. The one that was kept, by its r²SCAN+rVV10 top, began as the route by the layered hexagonal structure, taken by single columns. It has 22 high summits in PET-MAD, of which r²SCAN+rVV10 refined 1.", "barrier_meV_per_formula_unit": {"r²SCAN+rVV10": 92.3, "r²SCAN": 88.6, "PBEsol": 90.2, "LDA": 93.6, "HSE06": 89.1}, "r²SCAN+rVV10": {"barrier_eV_per_cell": 4.43, "barrier_over_the_lowest_uniform_one": 0.37, "columns_at_the_top": {"under a fifth of the way": 8, "on their way": 1, "over four fifths of the way": 15}}, "top": {"r²SCAN+rVV10": {"a_A": 3.112, "c_A": 5.047, "c_over_a": 1.622, "mean_u": 0.5367, "least_and_most_buckling_of_a_column_A": [-0.7, 0.63], "volume_per_cation_site_A3": 21.16, "by_element": {"Al": {"coordination": 3.9, "bond_A": 1.883, "bader_charge_e": 2.5}, "Zn": {"coordination": 3.9, "bond_A": 2.008, "bader_charge_e": 1.1}, "Si": {"coordination": 4.0, "bond_A": 1.771, "bader_charge_e": 3.16}, "N": {"coordination": 3.9, "bond_A": 1.88, "bader_charge_e": -2.47}}}, "gap_eV": {"r²SCAN+rVV10": 3.89, "HSE06": 4.64}}}, "changes": {"from": "AlN, stress-free", "the barrier to uniform reversal by the layered hexagonal structure, in meV per formula unit": {"r²SCAN+rVV10": 26.3, "r²SCAN": 26.9, "PBEsol": 23.7, "LDA": 23.9, "HSE06": 26.1, "methods_agree_on_the_sign": "yes"}, "the barrier on the lowest free path found, in meV per formula unit": {"r²SCAN+rVV10": -2.7, "r²SCAN": -2.8, "PBEsol": -2.3, "LDA": -2.4, "HSE06": -2.9, "methods_agree_on_the_sign": "yes"}, "the polarisation that reverses by the layered hexagonal structure, in μC/cm²": {"r²SCAN+rVV10": 0.9, "r²SCAN": 0.9, "PBEsol": 1.0, "LDA": 1.1, "methods_agree_on_the_sign": "yes"}}, "r²SCAN+rVV10_structure_at_the_top_by_the_layered_hexagonal_structure": {"cell_A": [[9.801, 0.0, 0.0], [0.0, 11.317, 0.0], [0.0, 0.0, 8.466]], "fractional_positions": {"Al": "0.0005 0.9997 0.9653; 0.1681 0.2491 0.9647; 0.9997 0.1674 0.2137; 0.1669 0.4169 0.2102; 0.9999 0.0004 0.4633; 0.1673 0.2515 0.4633; 0.0000 0.1670 0.7148; 0.1659 0.4160 0.7179; 0.9991 0.4999 0.9638; 0.1657 0.7507 0.9647; 0.9992 0.6650 0.2146; 0.1669 0.9168 0.2172; 0.0004 0.5002 0.4640; 0.1650 0.7482 0.4633; 0.0004 0.6661 0.7135; 0.1674 0.9174 0.7109; 0.3335 0.9998 0.9695; 0.4991 0.2506 0.9610; 0.3348 0.1670 0.2185; 0.4989 0.4184 0.2173; 0.4992 0.2514 0.4683; 0.3327 0.1637 0.7098; 0.3358 0.4991 0.9563; 0.5006 0.7505 0.9610; 0.3337 0.6645 0.2111; 0.5012 0.9162 0.2182; 0.5017 0.7473 0.4678; 0.3319 0.6676 0.7172; 0.4984 0.9180 0.7094; 0.6658 0.9994 0.9650; 0.8328 0.2498 0.9656; 0.6655 0.1674 0.2141; 0.8329 0.4181 0.2155; 0.6669 0.0001 0.4635; 0.8330 0.2492 0.4630; 0.6672 0.1654 0.7148; 0.8349 0.4158 0.7129; 0.6661 0.4992 0.9563; 0.8338 0.7510 0.9616; 0.8317 0.9176 0.2149; 0.6662 0.5018 0.4728; 0.8331 0.7511 0.4677; 0.6681 0.6685 0.7138; 0.8339 0.9184 0.7134", "Zn": "0.3327 0.9999 0.4593; 0.5014 0.4146 0.7137", "Si": "0.3327 0.5005 0.4684; 0.6671 0.6656 0.2140", "N": "0.9986 0.0002 0.2260; 0.1653 0.2520 0.2264; 0.0003 0.1680 0.4759; 0.1740 0.4223 0.4768; 0.9995 0.0008 0.7268; 0.1659 0.2506 0.7261; 0.0001 0.1671 0.9768; 0.1684 0.4184 0.9745; 0.0006 0.4993 0.2270; 0.1674 0.7477 0.2263; 0.9980 0.6659 0.4746; 0.1579 0.9107 0.4752; 0.0001 0.4996 0.7251; 0.1663 0.7492 0.7261; 0.9986 0.6664 0.9777; 0.1638 0.9146 0.9780; 0.3342 0.9986 0.2114; 0.5021 0.2516 0.2294; 0.3323 0.1751 0.4741; 0.4919 0.4245 0.4624; 0.3329 0.9985 0.7393; 0.5002 0.2417 0.7250; 0.3334 0.1692 0.9795; 0.5003 0.4190 0.9890; 0.3300 0.5010 0.2369; 0.5087 0.7420 0.2271; 0.3338 0.6592 0.4752; 0.5080 0.9098 0.4734; 0.3260 0.5041 0.7153; 0.5005 0.7484 0.7252; 0.3344 0.6654 0.9761; 0.5027 0.9133 0.9795; 0.6671 0.0008 0.2263; 0.8325 0.2514 0.2257; 0.6673 0.1670 0.4764; 0.8330 0.4163 0.4741; 0.6672 0.9988 0.7265; 0.8335 0.2505 0.7271; 0.6666 0.1665 0.9768; 0.8323 0.4173 0.9785; 0.6687 0.5105 0.2301; 0.8238 0.7452 0.2267; 0.6682 0.6672 0.4709; 0.8336 0.9164 0.4744; 0.6759 0.5058 0.7236; 0.8335 0.7508 0.7259; 0.6673 0.6664 0.9838; 0.8334 0.9157 0.9783"}}, "run_times": ["one route's r²SCAN+rVV10 relaxations and elastic bands in our DFT code, with starts and steps from PET-MAD (96 atoms): 663 s on 8 vCPUs (AMD EPYC).", "a search for paths with PET-MAD, and its r²SCAN+rVV10 saddles in our DFT code, 2 runs (96 atoms): 3,045 to 5,497 s each on 16 vCPUs (AMD EPYC).", "r²SCAN+rVV10 single points in our DFT code, with a search for lower electronic states and Bader charges (96 atoms): 242 s on 16 vCPUs (AMD EPYC).", "the phases, bands and saddle relaxed again in r²SCAN, in our DFT code, with steps from PET-MAD (96 atoms): 368 s on 8 vCPUs (AMD EPYC).", "r²SCAN single points in our DFT code, with a search for lower electronic states (96 atoms): 50 s on 16 vCPUs (AMD EPYC).", "the phases, bands and saddle relaxed again in PBEsol, in our DFT code, with steps from PET-MAD (96 atoms): 376 s on 8 vCPUs (AMD EPYC).", "PBEsol single points in our DFT code, with a search for lower electronic states (96 atoms): 47 s on 16 vCPUs (AMD EPYC).", "the phases, bands and saddle relaxed again in LDA, in our DFT code, with steps from PET-MAD (96 atoms): 228 s on 8 vCPUs (AMD EPYC).", "LDA single points in our DFT code, with a search for lower electronic states (96 atoms): 40 s on 16 vCPUs (AMD EPYC).", "HSE06 single points in our DFT code, with a search for lower electronic states (96 atoms): 38 s on one H200.", "r²SCAN+rVV10 single points in our DFT code, with a search for lower electronic states and Berry phases (96 atoms): 99 s on 16 vCPUs (AMD EPYC).", "r²SCAN single points in our DFT code, with a search for lower electronic states and Berry phases (96 atoms): 96 s on 16 vCPUs (AMD EPYC).", "PBEsol single points in our DFT code, with a search for lower electronic states and Berry phases (96 atoms): 59 s on 16 vCPUs (AMD EPYC).", "LDA single points in our DFT code, with a search for lower electronic states and Berry phases (96 atoms): 100 s on 16 vCPUs (Intel Xeon)."]}